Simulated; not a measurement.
{"formula": "Ba7Ti(BO3)6", "space_group": "R-3", "property": "large polarons", "method": {"name": "r²SCAN, by Fröhlich's model and Feynman's solution of it, from the band masses, the Born charges and the vibrations at Γ", "program": "dft", "known_error": "In our tests on six simple semiconductors and halides, the electrons' coupling lay within 20% of the value that follows from measurements in five (listed by Devreese, arXiv:cond-mat/0004497) and was half of it in CuCl (whose measured phonon we took from memory), and holes, edges of d or f bands and compounds of Pb, Bi or Po weren't tested."}, "notes": ["Masses are in electron masses, at the polar phonons' energy from each band edge, and α is the Fröhlich coupling. The model leaves out short-range forces, which can trap a carrier whatever its α.", "Here k is in the reciprocal vectors of the cell that is given.", "The remaining notes are on the crystal's structure and ground state.", "In a wide-gap oxide of Ti, V, Nb, Ta, Mo or W, the gap in r²SCAN is typically 0 to 15% below the measured edge of absorption, by our tests."], "values": {"electron_frohlich_coupling": 20.9, "electron_polaron_binding_meV": null, "electron_polaron_mass_m_e": null, "hole_frohlich_coupling": null, "hole_polaron_binding_meV": null, "hole_polaron_mass_m_e": null, "mean_longitudinal_polar_phonon_meV": 50}, "structure": {"cell": {"a": 13.055, "c": 9.579}, "sites": [["Ba", "3a", 0, 0, 0], ["Ba", "18f", 0.0403, 0.4707, 0.3031], ["Ti", "3b", 0, 0, 0.5], ["B", "18f", 0.0595, 0.1908, 0.2521], ["O", "18f", 0.0079, 0.2544, 0.2098], ["O", "18f", 0.0362, 0.1411, 0.388], ["O", "18f", 0.0386, 0.8633, 0.1707]], "relaxed_in": "r²SCAN", "starting_structure": "a guess, made by putting other elements into another crystal's structure, and relaxing or resizing it with learned potentials"}, "ground_state": {"method": "r²SCAN", "program": "dft", "energy_above_hull_meV_per_atom": 0, "magnetic_order": "none"}, "notes_on_the_results": {"notes": ["ε∞ is 3.29 and ε₀ is 13.8, and 1/ε∞ − 1/ε₀, as a mean over directions, is 0.231. The longitudinal polar modes that screen most lie between 22 and 151 meV. One mean stands for them only roughly.", "Electrons, at Γ: the conductivity mass is 98, and α uses ⟨√m⟩² = 27. Summed over the polar modes, α is 20.93, and with a mean phonon of 50 meV the length √(ħ/2mω) is 1.7 Å. The polaron is bound by 2490 meV, and its mass is 330000. The polaron's binding and mass count as no value, since so strongly coupled a carrier may well trap itself and hop, which a large polaron's model doesn't describe. Many carriers would lie further from the edge than the band was followed, so the conductivity mass and the polaron's mass are rough.", "Holes, at a point near k = (0.12, 0.53, 0.18): the conductivity mass is 7.2, and α uses ⟨√m⟩² = 8.4. Summed over the polar modes, α is 11.70, and with a mean phonon of 50 meV the length √(ħ/2mω) is 3.0 Å. The polaron is bound by 876 meV, and its mass is 2700. With the band's anisotropy, the coupling adds to the polaron's mass, to first order, as α = 15.09 would in a round band. By direction and band, the masses run from about 2.4 to 45 or more, so one mass stands for them only roughly. The polaron's binding and mass are unsure, since so strongly coupled a carrier may well trap itself and hop, which a large polaron's model doesn't describe. None of these numbers for the holes counts as a value, since in some directions their band turns back short of the energy at which its mass is fitted, so that the fitted masses jump from one direction to the next.", "Each band within 0.12 eV of an edge is calculated out to 0.4 Å⁻¹ from it, and interpolated smoothly between the calculated directions. The conductivity mass is from the carriers' mean squared speed in those bands, by Boltzmann's weights. Their kT is set to two fifths of the phonons' energy, so that a parabolic band's current would be carried at that energy.", "For the coupling and the range of masses, a band is taken as a parabola in each direction, which understates α and the polaron's mass where it flattens further out. Where it doesn't reach the phonons' energy, the parabola is fitted where it comes nearest to that, and is rough. In the coupling, a split-off band counts by its Boltzmann factor at 300 K, or is left out if it's over 0.04 eV away and flat in some direction. A polaron's mass is the conductivity mass times the factor that Feynman's whole solution gives for the ellipsoid that best fits its band."]}, "run_times": {"this_property": ["r²SCAN DFPT Γ-point phonons, permittivity and Born charges with their ground state (32 atoms, 3×3×3 k-mesh, further k-points of its own for the field's response): 65 s on 16 vCPUs (AMD EPYC).", "r²SCAN single point with band energies, 2 runs (32 atoms, 3×3×3 k-mesh): 18 s (bands at 77 k-points) and 51 s (bands at 393 k-points) on 16 vCPUs (AMD EPYC).", "r²SCAN single point with band energies (32 atoms, 3×3×3 k-mesh, bands at 1 k-point): 13 s on 4 vCPUs (AMD EPYC).", "Together these used 37 vCPU-minutes."]}}